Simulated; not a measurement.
{"formula": "NaPrTe2", "space_group": "Fd-3m", "property": "point defect", "of": {"defect": "Mg on Pr's site"}, "method": {"name": "r²SCAN+rVV10 supercell at one k-point, searched from several starting structures in PBEsol, corrected for its size, and set against HSE06's band edges", "program": "VASP 6.6.1, with our DFT code for the band edges and the permittivity, and pydefect 0.10.1 for the correction", "known_error": "Twenty-four acceptors' levels were 0.26 eV from measured ones on average, and mostly too deep, and localised holes were up to 0.8 eV too deep; formation energies were 0.5 eV off for Schottky and Frenkel pairs, nearly all in halides, and a like calculation of neutral oxygen vacancies was 0.8 eV off."}, "notes": ["Charges from +1 to −1 were calculated, in a supercell of 64 atoms whose images lie 12.9 Å apart. There, at one mean-value k-point, away from Γ, VASP relaxed nine defect structures with PBEsol, and then, with r²SCAN+rVV10, the best at each charge that the defect held. A relaxation stops, often at its first step in the second functional, once it is predicted to gain under 4 meV more in the first or 8 meV in the second, and that gain is counted. One that runs out of steps may have up to 50 meV left. The size correction (after Kumagai and Oba) uses a static permittivity of 15.7.", "Only the nearest neighbours are listed, so longer bonds may be left out.", "The remaining notes are on the crystal's structure and ground state.", "Pr is calculated as trivalent, with its 4f electrons held in the core, so their moment and levels are left out. Its PAW file is pslibrary's, regenerated with an added f projector that was set by agreement with VASP.", "The gap in r²SCAN+rVV10 is typically 20 to 30% too narrow, by our tests.", "With spin–orbit coupling a gap in r²SCAN+rVV10 is usually too narrow, so it needn't be nearer the real one than the gap without.", "The ground state's values with spin–orbit coupling are our DFT code's without it, plus the changes that VASP finds in r²SCAN, since our DFT code can't add it with our PAW files that hold 4f electrons in the core."], "caution": "The crystal's structure or ground state is in some doubt; see the notes after the results.", "structure": {"origin_choice": 2, "cell": {"a": 12.869}, "sites": [["Na", "16c", 0, 0, 0], ["Pr", "16d", 0.5, 0.5, 0.5], ["Te", "32e", 0.2516, 0.2516, 0.2516]], "relaxed_in": "r²SCAN+rVV10", "starting_structure": "a measured one from the Crystallography Open Database"}, "values": {"host_band_gap_eV": 1.62, "stable_charges": [0, -1], "further_charges_may_be_stable": true, "transition_levels": [{"charges": "0/-1", "above_valence_band_eV": 0.22, "below_conduction_band_eV": 1.41, "kind": "hole localised at the defect"}], "formation_energy_with_fermi_level_at_valence_band_top_eV": {"+1": 1.03, "0": 1.03, "-1": 1.25}, "formation_energy_with_fermi_level_in_mid_gap_eV": 0.44, "growth_for_these_energies": {"favours_the_defect": "most", "chemical_potentials_from_elements_at_0_K_eV": {"Mg": -2.0, "Pr": -4.5}, "in_equilibrium_with": ["solid MgTe₂ from the Materials Project", "solid NaTe₃ from the Materials Project", "solid Na₂Mg₂Te₃ (structure by analogy)"]}, "unpaired_electrons_outside_4f_shells": {"0": 1, "-1": 0}, "capture_of_a_carrier": {"charge_before": 0, "captures": "electron", "zero_phonon_line_eV": 1.41, "relaxation_energy_eV": 0.55, "mean_phonon_energy_meV": 14, "huang_rhys_factor": 37.7, "classical_barrier_to_nonradiative_capture_eV": 0.34, "emission_peak_if_radiative_eV": 0.86, "emission_width_at_300_K_eV": 0.4}}, "ground_state": {"method": "r²SCAN+rVV10", "program": "our DFT code", "energy_above_hull_meV_per_atom": 0, "magnetic_order_without_4f_moments": "none"}, "notes_on_the_results": {"notes": ["Aligned by the mean electrostatic potential, HSE06's valence-band top lies 0.22 eV below r²SCAN+rVV10's, and its conduction-band bottom 0.11 eV above r²SCAN+rVV10's, whose gap is 1.29 eV with the supercell's settings. These values leave out spin–orbit coupling, which narrows the ground state's gap by 0.29 eV. The 4f electrons of Pr are held in the core, so any band edge, level or trapping that they would bring is left out. Unless it is said below, a deep level stays put while those edges move, so its depth changes by that edge's shift.", "At the level (0/−1) the hole is localised on a pair of Te that were 4.38 Å apart. Its energy is taken from the orbital that it empties, in the distorted cell with that orbital filled, since r²SCAN would spread it out, and moves with the valence-band top from r²SCAN to HSE06. It isn't known whether the defect can turn positive, since no starting structure put a second hole into the first one's distortion.", "At a charge of −1, it has 6 Te at 3.09 to 3.12 Å, where Pr had 6 Te at 3.20 Å. At a charge of 0 the defect has the localised hole. It is shared by two Te, which close from 4.38 to 3.81 Å and hold 35% of its orbital each.", "At a charge of +1 it or the atoms near it can rearrange, but the best such structure that was found misses being stable by 0.00 eV where it comes nearest: it has 6 Te at 2.81 to 3.20 Å, where Pr had 6 Te at 3.20 Å, and lies 0.6 Å off the site, and 2 Te atoms have moved 0.8 Å towards the defect's site, and two Te have formed a bond of 2.86 Å.", "At a charge of 0 the defect can capture an electron from the conduction-band bottom, which frees 1.41 eV. The atoms then move, by 6.6 amu^½ Å in mass-weighted distance, and give 0.55 eV to phonons, so the emission peaks at 0.86 eV. Of that relaxation, 0.12 eV is the correction for the cell's size, mostly for the ions' polarisation beyond it. The motion and its forces are only those within the cell. By the forces that set off that motion, the phonons' mean energy is 14 meV, and so the Huang–Rhys factor is 38. That makes the band 0.21 eV wide at half its height in the cold, and 0.40 eV at 300 K. The two states' parabolas cross 0.34 eV up, which is the classical barrier to capture without light. Any error in HSE06's gap passes into these energies. Stiff modes rule the phonons' mean energy, so the Huang–Rhys factor is a lower bound. In our tests in GaN, this method's emission peaks were 0.15 to 0.9 eV too low.", "With the Fermi level less than 0.38 eV below the conduction-band bottom its energy is below zero, so it would form until it had pushed the Fermi level back.", "The remaining notes are on the crystal's structure and ground state.", "The ground state's band edges weren't searched for again with spin–orbit coupling, so its gap with that may be too wide."]}, "run_times": {"this_property": ["Our DFT code, r²SCAN single point, 2 runs (16 atoms): 5 s (16 k-points) and 10 s (4×4×4 k-mesh) on 4 vCPUs.", "Our DFT code, r²SCAN single point with band energies, 3 runs (16 atoms): from 9 s (16 k-points, bands at 2 k-points) to 35 s (16 k-points, bands at 22 k-points) on 4 vCPUs (Intel Xeon), summing to 59 s.", "Our DFT code, HSE06 single point (16 atoms, 3×3×3 k-mesh): 66 s on 16 vCPUs (Intel Xeon).", "Our DFT code, r²SCAN DFPT Γ-point phonons, permittivity and Born charges with their ground state (16 atoms, 4×4×4 k-mesh, 6×6×6 k-mesh for the field's response in a reduced basis): 2.1 min on one H100 GPU.", "pydefect, finite-size charge corrections, 15 runs: 2 to 3 s each on 4 vCPUs, summing to 33 s.", "Its runs, timed or not, include those on the perfect crystal, and any on an element, but not those behind its hull of competing phases."]}}